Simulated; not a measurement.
{"material": "amorphous Ge₀.₈Al₀.₂O₁.₉ on GaN", "family": "amorphous insulators on GaN and silicon carbide", "design": {"channel": "GaN", "host": "Ge", "guest": "Al", "share": 0.2, "nitrogen": 0}, "what": "one periodic stack of amorphous Ge₀.₈Al₀.₂O₁.₉ and GaN(0001), with two interfaces", "formula": "Al8Ga120Ge32H18N120O85", "method": "Quenched from the melt with the learned potential PET-MAD, and partly relaxed in r²SCAN with the channel's inner planes held. The barriers use this stack's line-up, HSE06 edges for the channel, and dielectric-dependent PBE0 edges for the vibrating glass. The channel is two mirrored halves, whose backs are capped with hydrogen and face each other across a gap.", "check_against_measurements": {"summary": "Barriers for holes were compared with 18 photoemission values from three groups, mostly of simple oxides on GaN. A change of insulator within one group's values was 0.63 eV off, against 1.03 eV for predicting no change, but among the metal oxides alone it was hardly better than predicting no change. Barriers for electrons failed the same check (1.6 eV off, no better than no change), and oxynitrides, the interface's own dipole and the other properties are unchecked.", "properties": {"barrier for holes": {"bar": "missed, with an error in a change of 0.63 eV, where 0.5 was allowed and predicting no change gives 1.03", "least_change_taken_as_resolved": "0.65 eV"}}, "failed": {"barrier for electrons": "an error in a change of 1.63 eV, against a bar of 0.50 and 1.60 for predicting no change"}}, "known_limit": "Against 12 measured cases on GaN and SiC, ten of this method's conduction edges were within about 0.8 eV, as often high as low. MgO's was about 3 eV too low, and that of an oxide of Al and Ti 1.5 eV too high. So a change in the barrier for electrons between insulators was no better than predicting none.", "caveats": ["By our own rule, a cell is partly crystallised if its cations' strongest Bragg peak is over half a perfect crystal's. Glassy ones have 0.15 to 0.4 of it, and some lie between.", "The hybrid's gaps of these glasses can miss those of real films by about 2 eV either way. Silica's is 9.9 eV against a measured 8.9 (Afanas'ev and Stesmans, 2000), and MgO's barriers on GaN are 2.3 eV for holes and 0.1 for electrons, against a measured 1.2 and 2.8 (Supardan and colleagues, 2019)."], "quench_ps": 13.8, "partly_crystallised": false, "strongest_bragg_peak_of_the_cations": 0.275, "barriers_ev": {"electrons": 0.925, "holes": 2.482}, "r2scan_gap_at_one_k_point_ev": 2.404, "largest_force_left_ev_angstrom": 0.343, "structure_from_learned_potential": {"lattice_angstrom": [[9.567, 5.524, 0.0], [-9.567, 5.524, 0.0], [0.0, 0.0, 48.188]], "sites_fractional": [["Ga", 0.0036, 0.5038, 0.582], ["Ga", 0.1722, 0.8364, 0.5834], ["Ga", 0.0076, 0.0022, 0.5839], ["Ga", 0.1676, 0.3338, 0.582], ["Ga", 0.3367, 0.6701, 0.5825], ["Ga", 0.3389, 0.1794, 0.5808], ["Ga", 0.4937, 0.4978, 0.5838], ["Ga", 0.6725, 0.8385, 0.5809], ["Ga", 0.5077, 0.0065, 0.5825], ["Ga", 0.6712, 0.3364, 0.5796], ["Ga", 0.8252, 0.6611, 0.5839], ["Ga", 0.8395, 0.1718, 0.5818], ["N", 0.1709, 0.6726, 0.5689], ["N", 0.3371, 0.0069, 0.5705], ["N", 0.1667, 0.1679, 0.5681], ["N", 0.3317, 0.5017, 0.5689], ["N", 0.5039, 0.8382, 0.569], ["N", 0.508, 0.3412, 0.5675], ["N", 0.6653, 0.6661, 0.5688], ["N", 0.8431, 0.0057, 0.5693], ["N", 0.6717, 0.1695, 0.5679], ["N", 0.8366, 0.505, 0.5686], ["N", 0.9988, 0.8288, 0.5717], ["N", 0.0024, 0.3383, 0.5684], ["Ga", 0.1673, 0.6674, 0.5286], ["Ga", 0.334, 0.001, 0.529], ["Ga", 0.166, 0.1668, 0.5282], ["Ga", 0.3334, 0.5002, 0.5287], ["Ga", 0.5004, 0.8337, 0.5286], ["Ga", 0.5012, 0.3352, 0.5278], ["Ga", 0.6662, 0.6656, 0.5288], ["Ga", 0.8352, 0.0011, 0.5287], ["Ga", 0.6674, 0.1667, 0.528], ["Ga", 0.8341, 0.5014, 0.5283], ["Ga", 0.9993, 0.8323, 0.5296], ["Ga", 0.0003, 0.334, 0.5284], ["N", 0.0, 0.5, 0.5151], ["N", 0.1667, 0.8333, 0.5151], ["N", 0.0, 0.0, 0.5151], ["N", 0.1667, 0.3333, 0.5151], ["N", 0.3333, 0.6667, 0.5151], ["N", 0.3333, 0.1667, 0.5151], ["N", 0.5, 0.5, 0.5151], ["N", 0.6667, 0.8333, 0.5151], ["N", 0.5, 0.0, 0.5151], ["N", 0.6667, 0.3333, 0.5151], ["N", 0.8333, 0.6667, 0.5151], ["N", 0.8333, 0.1667, 0.5151], ["Ga", 0.0, 0.5, 0.4745], ["Ga", 0.1667, 0.8333, 0.4745], ["Ga", 0.0, 0.0, 0.4745], ["Ga", 0.1667, 0.3333, 0.4745], ["Ga", 0.3333, 0.6667, 0.4745], ["Ga", 0.3333, 0.1667, 0.4745], ["Ga", 0.5, 0.5, 0.4745], ["Ga", 0.6667, 0.8333, 0.4745], ["Ga", 0.5, 0.0, 0.4745], ["Ga", 0.6667, 0.3333, 0.4745], ["Ga", 0.8333, 0.6667, 0.4745], ["Ga", 0.8333, 0.1667, 0.4745], ["N", 0.1667, 0.6667, 0.4612], ["N", 0.3333, 1.0, 0.4612], ["N", 0.1667, 0.1667, 0.4612], ["N", 0.3333, 0.5, 0.4612], ["N", 0.5, 0.8333, 0.4612], ["N", 0.5, 0.3333, 0.4612], ["N", 0.6667, 0.6667, 0.4612], ["N", 0.8333, 1.0, 0.4612], ["N", 0.6667, 0.1667, 0.4612], ["N", 0.8333, 0.5, 0.4612], ["N", 0.0, 0.8333, 0.4612], ["N", 1.0, 0.3333, 0.4612], ["Ga", 0.1667, 0.6667, 0.4206], ["Ga", 0.3333, 1.0, 0.4206], ["Ga", 0.1667, 0.1667, 0.4206], ["Ga", 0.3333, 0.5, 0.4206], ["Ga", 0.5, 0.8333, 0.4206], ["Ga", 0.5, 0.3333, 0.4206], ["Ga", 0.6667, 0.6667, 0.4206], ["Ga", 0.8333, 1.0, 0.4206], ["Ga", 0.6667, 0.1667, 0.4206], ["Ga", 0.8333, 0.5, 0.4206], ["Ga", 0.0, 0.8333, 0.4206], ["Ga", 1.0, 0.3333, 0.4206], ["N", 0.0, 0.5, 0.4073], ["N", 0.1667, 0.8333, 0.4073], ["N", 0.0, 0.0, 0.4073], ["N", 0.1667, 0.3333, 0.4073], ["N", 0.3333, 0.6667, 0.4073], ["N", 0.3333, 0.1667, 0.4073], ["N", 0.5, 0.5, 0.4073], ["N", 0.6667, 0.8333, 0.4073], ["N", 0.5, 0.0, 0.4073], ["N", 0.6667, 0.3333, 0.4073], ["N", 0.8333, 0.6667, 0.4073], ["N", 0.8333, 0.1667, 0.4073], ["Ga", 0.0, 0.5, 0.3667], ["Ga", 0.1667, 0.8333, 0.3667], ["Ga", 0.0, 0.0, 0.3667], ["Ga", 0.1667, 0.3333, 0.3667], ["Ga", 0.3333, 0.6667, 0.3667], ["Ga", 0.3333, 0.1667, 0.3667], ["Ga", 0.5, 0.5, 0.3667], ["Ga", 0.6667, 0.8333, 0.3667], ["Ga", 0.5, 0.0, 0.3667], ["Ga", 0.6667, 0.3333, 0.3667], ["Ga", 0.8333, 0.6667, 0.3667], ["Ga", 0.8333, 0.1667, 0.3667], ["N", 0.1667, 0.6667, 0.3534], ["N", 0.3333, 1.0, 0.3534], ["N", 0.1667, 0.1667, 0.3534], ["N", 0.3333, 0.5, 0.3534], ["N", 0.5, 0.8333, 0.3534], ["N", 0.5, 0.3333, 0.3534], ["N", 0.6667, 0.6667, 0.3534], ["N", 0.8333, 1.0, 0.3534], ["N", 0.6667, 0.1667, 0.3534], ["N", 0.8333, 0.5, 0.3534], ["N", 0.0, 0.8333, 0.3534], ["N", 1.0, 0.3333, 0.3534], ["H", 0.3333, 1.0, 0.3322], ["H", 0.1667, 0.1667, 0.3322], ["H", 0.3333, 0.5, 0.3322], ["H", 0.5, 0.8333, 0.3322], ["H", 0.6667, 0.6667, 0.3322], ["H", 0.6667, 0.1667, 0.3322], ["H", 0.8333, 0.5, 0.3322], ["H", 0.0, 0.8333, 0.3322], ["H", 1.0, 0.3333, 0.3322], ["Ga", 0.9953, 0.4899, 0.9988], ["Ga", 0.1682, 0.8321, 0.9985], ["Ga", 0.9924, 0.997, 0.999], ["Ga", 0.1637, 0.3377, 1.0], ["Ga", 0.3367, 0.6612, 0.0007], ["Ga", 0.3308, 0.1666, 0.0002], ["Ga", 0.5035, 0.5006, 0.0012], ["Ga", 0.6656, 0.8411, 0.003], ["Ga", 0.4961, 0.9967, 0.0002], ["Ga", 0.6633, 0.331, 0.0031], ["Ga", 0.8379, 0.6709, 0.9971], ["Ga", 0.8282, 0.1635, 0.9998], ["N", 0.1646, 0.6607, 0.011], ["N", 0.3272, 0.9982, 0.0135], ["N", 0.1611, 0.167, 0.0116], ["N", 0.336, 0.4973, 0.0142], ["N", 0.4911, 0.83, 0.0152], ["N", 0.4982, 0.3317, 0.0148], ["N", 0.672, 0.6727, 0.0122], ["N", 0.8336, 0.0042, 0.0149], ["N", 0.6617, 0.1627, 0.0139], ["N", 0.8324, 0.5026, 0.0127], ["N", 0.0031, 0.8339, 0.0123], ["N", 0.9936, 0.3292, 0.0143], ["Ga", 0.1663, 0.6658, 0.0529], ["Ga", 0.3323, 0.9996, 0.0536], ["Ga", 0.1655, 0.1667, 0.0529], ["Ga", 0.3336, 0.4995, 0.0542], ["Ga", 0.4983, 0.8331, 0.0547], ["Ga", 0.4993, 0.3327, 0.0546], ["Ga", 0.6684, 0.6676, 0.0534], ["Ga", 0.8343, 0.0016, 0.0544], ["Ga", 0.6663, 0.1654, 0.054], ["Ga", 0.8339, 0.5014, 0.0535], ["Ga", 0.0007, 0.8335, 0.053], ["Ga", 0.9988, 0.3328, 0.054], ["N", 0.0, 0.5, 0.0672], ["N", 0.1667, 0.8333, 0.0672], ["N", 0.0, 0.0, 0.0672], ["N", 0.1667, 0.3333, 0.0672], ["N", 0.3333, 0.6667, 0.0672], ["N", 0.3333, 0.1667, 0.0672], ["N", 0.5, 0.5, 0.0672], ["N", 0.6667, 0.8333, 0.0672], ["N", 0.5, 0.0, 0.0672], ["N", 0.6667, 0.3333, 0.0672], ["N", 0.8333, 0.6667, 0.0672], ["N", 0.8333, 0.1667, 0.0672], ["Ga", 0.0, 0.5, 0.1078], ["Ga", 0.1667, 0.8333, 0.1078], ["Ga", 0.0, 0.0, 0.1078], ["Ga", 0.1667, 0.3333, 0.1078], ["Ga", 0.3333, 0.6667, 0.1078], ["Ga", 0.3333, 0.1667, 0.1078], ["Ga", 0.5, 0.5, 0.1078], ["Ga", 0.6667, 0.8333, 0.1078], ["Ga", 0.5, 0.0, 0.1078], ["Ga", 0.6667, 0.3333, 0.1078], ["Ga", 0.8333, 0.6667, 0.1078], ["Ga", 0.8333, 0.1667, 0.1078], ["N", 0.1667, 0.6667, 0.1211], ["N", 0.3333, 1.0, 0.1211], ["N", 0.1667, 0.1667, 0.1211], ["N", 0.3333, 0.5, 0.1211], ["N", 0.5, 0.8333, 0.1211], ["N", 0.5, 0.3333, 0.1211], ["N", 0.6667, 0.6667, 0.1211], ["N", 0.8333, 1.0, 0.1211], ["N", 0.6667, 0.1667, 0.1211], ["N", 0.8333, 0.5, 0.1211], ["N", 0.0, 0.8333, 0.1211], ["N", 1.0, 0.3333, 0.1211], ["Ga", 0.1667, 0.6667, 0.1617], ["Ga", 0.3333, 1.0, 0.1617], ["Ga", 0.1667, 0.1667, 0.1617], ["Ga", 0.3333, 0.5, 0.1617], ["Ga", 0.5, 0.8333, 0.1617], ["Ga", 0.5, 0.3333, 0.1617], ["Ga", 0.6667, 0.6667, 0.1617], ["Ga", 0.8333, 1.0, 0.1617], ["Ga", 0.6667, 0.1667, 0.1617], ["Ga", 0.8333, 0.5, 0.1617], ["Ga", 0.0, 0.8333, 0.1617], ["Ga", 1.0, 0.3333, 0.1617], ["N", 0.0, 0.5, 0.175], ["N", 0.1667, 0.8333, 0.175], ["N", 0.0, 0.0, 0.175], ["N", 0.1667, 0.3333, 0.175], ["N", 0.3333, 0.6667, 0.175], ["N", 0.3333, 0.1667, 0.175], ["N", 0.5, 0.5, 0.175], ["N", 0.6667, 0.8333, 0.175], ["N", 0.5, 0.0, 0.175], ["N", 0.6667, 0.3333, 0.175], ["N", 0.8333, 0.6667, 0.175], ["N", 0.8333, 0.1667, 0.175], ["Ga", 0.0, 0.5, 0.2156], ["Ga", 0.1667, 0.8333, 0.2156], ["Ga", 0.0, 0.0, 0.2156], ["Ga", 0.1667, 0.3333, 0.2156], ["Ga", 0.3333, 0.6667, 0.2156], ["Ga", 0.3333, 0.1667, 0.2156], ["Ga", 0.5, 0.5, 0.2156], ["Ga", 0.6667, 0.8333, 0.2156], ["Ga", 0.5, 0.0, 0.2156], ["Ga", 0.6667, 0.3333, 0.2156], ["Ga", 0.8333, 0.6667, 0.2156], ["Ga", 0.8333, 0.1667, 0.2156], ["N", 0.1667, 0.6667, 0.2289], ["N", 0.3333, 1.0, 0.2289], ["N", 0.1667, 0.1667, 0.2289], ["N", 0.3333, 0.5, 0.2289], ["N", 0.5, 0.8333, 0.2289], ["N", 0.5, 0.3333, 0.2289], ["N", 0.6667, 0.6667, 0.2289], ["N", 0.8333, 1.0, 0.2289], ["N", 0.6667, 0.1667, 0.2289], ["N", 0.8333, 0.5, 0.2289], ["N", 0.0, 0.8333, 0.2289], ["N", 1.0, 0.3333, 0.2289], ["H", 0.3333, 1.0, 0.25], ["H", 0.1667, 0.1667, 0.25], ["H", 0.3333, 0.5, 0.25], ["H", 0.5, 0.8333, 0.25], ["H", 0.6667, 0.6667, 0.25], ["H", 0.6667, 0.1667, 0.25], ["H", 0.8333, 0.5, 0.25], ["H", 0.0, 0.8333, 0.25], ["H", 1.0, 0.3333, 0.25], ["O", 0.6813, 0.3277, 0.618], ["O", 0.9151, 0.2641, 0.8297], ["O", 0.9082, 0.8485, 0.7742], ["O", 0.8262, 0.1956, 0.9624], ["O", 0.87, 0.0329, 0.8012], ["Ge", 0.7159, 0.4543, 0.6441], ["O", 0.9279, 0.05, 0.7316], ["O", 0.0138, 0.8545, 0.8168], ["O", 0.1423, 0.5041, 0.8114], ["O", 0.1715, 0.9613, 0.8659], ["O", 0.3228, 0.128, 0.6556], ["Al", 0.0181, 0.6439, 0.9404], ["O", 0.8595, 0.5321, 0.6664], ["O", 0.4214, 0.5801, 0.8216], ["Ge", 0.8614, 0.8383, 0.9394], ["O", 0.2761, 0.3464, 0.668], ["Ge", 0.6342, 0.687, 0.635], ["Ge", 0.5558, 0.7336, 0.7381], ["Ge", 0.7958, 0.316, 0.947], ["O", 0.6495, 0.3213, 0.9631], ["Ge", 0.2925, 0.7788, 0.6439], ["O", 0.4403, 0.1801, 0.8679], ["O", 0.4845, 0.9849, 0.7588], ["O", 0.1902, 0.5757, 0.7519], ["O", 0.9442, 0.9028, 0.9079], ["O", 0.2247, 0.9565, 0.7766], ["O", 0.3547, 0.2862, 0.6118], ["O", 0.6824, 0.4597, 0.8684], ["Ge", 0.5525, 0.7343, 0.8093], ["Ge", 0.8873, 0.8838, 0.7392], ["O", 0.9154, 0.9275, 0.8543], ["O", 0.296, 0.4492, 0.9175], ["Ge", 0.3691, 0.9459, 0.7865], ["Ge", 0.3455, 0.8979, 0.9398], ["O", 0.8664, 0.119, 0.8903], ["O", 0.6598, 0.142, 0.8589], ["Ge", 0.4978, 0.3379, 0.9503], ["O", 0.3119, 0.7727, 0.7974], ["O", 0.0241, 0.6552, 0.7821], ["Al", 0.0418, 0.421, 0.8433], ["O", 0.5331, 0.4965, 0.964], ["O", 0.487, 0.5485, 0.6202], ["O", 0.274, 0.8819, 0.7161], ["Ge", 0.2346, 0.5272, 0.9403], ["Ge", 0.7181, 0.1756, 0.6938], ["O", 0.9326, 0.4827, 0.9608], ["O", 0.9595, 0.6633, 0.8568], ["O", 0.758, 0.2874, 0.9116], ["O", 0.5393, 0.8592, 0.7151], ["O", 0.8896, 0.708, 0.958], ["Ge", 0.2664, 0.473, 0.7443], ["Ge", 0.0134, 0.8387, 0.8539], ["Al", 0.9721, 0.0445, 0.8862], ["Ge", 0.5518, 0.7939, 0.9435], ["O", 0.901, 0.5979, 0.9124], ["Ge", 0.853, 0.5288, 0.8802], ["O", 0.9923, 0.546, 0.6179], ["O", 0.1737, 0.4492, 0.8655], ["O", 0.4245, 0.8662, 0.6673], ["Al", 0.9639, 0.2201, 0.7369], ["O", 0.6458, 0.9076, 0.9696], ["O", 0.4195, 0.5779, 0.7248], ["Al", 0.1762, 0.2262, 0.6967], ["O", 0.4615, 0.0106, 0.9638], ["O", 0.5262, 0.3407, 0.9158], ["Al", 0.5729, 0.8607, 0.6764], ["O", 0.3887, 0.6559, 0.9614], ["O", 0.3339, 0.6927, 0.6197], ["O", 0.7055, 0.8461, 0.618], ["Al", 0.0538, 0.8239, 0.7813], ["Ge", 0.8, 0.2218, 0.881], ["Ge", 0.3347, 0.0101, 0.8793], ["O", 0.4729, 0.0552, 0.8132], ["O", 0.3452, 0.1997, 0.9628], ["Ge", 0.1599, 0.9428, 0.7068], ["O", 0.5917, 0.8844, 0.8287], ["Ge", 0.0072, 0.5301, 0.6532], ["O", 0.8474, 0.2474, 0.7175], ["O", 0.5525, 0.1191, 0.708], ["O", 0.1754, 0.8033, 0.9585], ["Ge", 0.4498, 0.9597, 0.7237], ["O", 0.1471, 0.3276, 0.7229], ["O", 0.7554, 0.6183, 0.6243], ["O", 0.8394, 0.1819, 0.6202], ["O", 0.9085, 0.4067, 0.8689], ["O", 0.0142, 0.8417, 0.7284], ["O", 0.5491, 0.7667, 0.773], ["O", 0.677, 0.7566, 0.93], ["O", 0.7099, 0.7331, 0.8155], ["Ge", 0.8683, 0.886, 0.8125], ["O", 0.6093, 0.7296, 0.6684], ["Ge", 0.6862, 0.1465, 0.6367], ["O", 0.2167, 0.8715, 0.624], ["Ge", 0.988, 0.2123, 0.8036], ["O", 0.4503, 0.8376, 0.9221], ["O", 0.531, 0.0308, 0.6205], ["Ge", 0.512, 0.3498, 0.8804], ["O", 0.1519, 0.6102, 0.9262], ["O", 0.1415, 0.1868, 0.8876], ["O", 0.3172, 0.4269, 0.7737], ["O", 0.987, 0.2761, 0.7707], ["O", 0.0635, 0.0147, 0.6208], ["Al", 0.2742, 0.4392, 0.8078], ["Ge", 0.2416, 0.3656, 0.8846], ["O", 0.9382, 0.9762, 0.9628], ["Ge", 0.5352, 0.9959, 0.8405], ["O", 0.1564, 0.6722, 0.6663], ["Ge", 0.1601, 0.6237, 0.7848], ["O", 0.0898, 0.8909, 0.6732], ["O", 0.1557, 0.2659, 0.8166], ["O", 0.144, 0.4175, 0.9678], ["O", 0.7015, 0.0401, 0.67], ["O", 0.0129, 0.3847, 0.666], ["O", 0.7188, 0.759, 0.7286], ["O", 0.2275, 0.1193, 0.7122], ["O", 0.4057, 0.414, 0.8697], ["O", 0.5571, 0.4116, 0.6604], ["Ge", 0.0858, 0.2915, 0.6511], ["O", 0.3054, 0.9844, 0.9147], ["Ge", 0.1671, 0.9856, 0.6431], ["Ge", 0.3879, 0.3082, 0.647], ["O", 0.1393, 0.3495, 0.6187], ["O", 0.3969, 0.9084, 0.8642], ["O", 0.7068, 0.264, 0.6642], ["O", 0.0304, 0.1517, 0.6739]]}, "structure_after_r2scan": {"lattice_angstrom": [[9.567, 5.524, 0.0], [-9.567, 5.524, 0.0], [0.0, 0.0, 48.188]], "sites_fractional": [["Ga", 0.0035, 0.5025, 0.5818], ["Ga", 0.1722, 0.835, 0.5833], ["Ga", 0.0081, 0.0008, 0.584], ["Ga", 0.1674, 0.3319, 0.582], ["Ga", 0.3366, 0.6686, 0.5823], ["Ga", 0.3389, 0.1774, 0.5808], ["Ga", 0.495, 0.4978, 0.5832], ["Ga", 0.6725, 0.8373, 0.581], ["Ga", 0.5075, 0.0047, 0.5824], ["Ga", 0.671, 0.3347, 0.5798], ["Ga", 0.826, 0.6599, 0.5835], ["Ga", 0.8394, 0.1703, 0.5819], ["N", 0.1707, 0.6713, 0.569], ["N", 0.3371, 0.0052, 0.5705], ["N", 0.1668, 0.1662, 0.5681], ["N", 0.3315, 0.5001, 0.5689], ["N", 0.504, 0.8367, 0.5689], ["N", 0.5078, 0.3401, 0.5676], ["N", 0.6664, 0.6657, 0.5688], ["N", 0.8433, 0.0043, 0.5695], ["N", 0.6717, 0.1682, 0.568], ["N", 0.8365, 0.5034, 0.5686], ["N", 0.9994, 0.8279, 0.5716], ["N", 0.0023, 0.337, 0.5685], ["Ga", 0.1673, 0.6673, 0.5286], ["Ga", 0.3341, 0.0008, 0.5289], ["Ga", 0.1659, 0.1666, 0.5282], ["Ga", 0.3331, 0.4999, 0.5286], ["Ga", 0.5004, 0.8337, 0.5285], ["Ga", 0.5013, 0.3351, 0.5278], ["Ga", 0.6665, 0.6659, 0.5286], ["Ga", 0.8354, 0.001, 0.5288], ["Ga", 0.6674, 0.1666, 0.528], ["Ga", 0.8339, 0.5011, 0.5283], ["Ga", 0.9994, 0.8322, 0.5294], ["Ga", 0.0002, 0.3339, 0.5284], ["N", 0.0, 0.5, 0.5151], ["N", 0.1667, 0.8333, 0.5151], ["N", 0.0, 0.0, 0.5151], ["N", 0.1667, 0.3333, 0.5151], ["N", 0.3333, 0.6667, 0.5151], ["N", 0.3333, 0.1667, 0.5151], ["N", 0.5, 0.5, 0.5151], ["N", 0.6667, 0.8333, 0.5151], ["N", 0.5, 0.0, 0.5151], ["N", 0.6667, 0.3333, 0.5151], ["N", 0.8333, 0.6667, 0.5151], ["N", 0.8333, 0.1667, 0.5151], ["Ga", 0.0, 0.5, 0.4745], ["Ga", 0.1667, 0.8333, 0.4745], ["Ga", 0.0, 0.0, 0.4745], ["Ga", 0.1667, 0.3333, 0.4745], ["Ga", 0.3333, 0.6667, 0.4745], ["Ga", 0.3333, 0.1667, 0.4745], ["Ga", 0.5, 0.5, 0.4745], ["Ga", 0.6667, 0.8333, 0.4745], ["Ga", 0.5, 0.0, 0.4745], ["Ga", 0.6667, 0.3333, 0.4745], ["Ga", 0.8333, 0.6667, 0.4745], ["Ga", 0.8333, 0.1667, 0.4745], ["N", 0.1667, 0.6667, 0.4612], ["N", 0.3333, 1.0, 0.4612], ["N", 0.1667, 0.1667, 0.4612], ["N", 0.3333, 0.5, 0.4612], ["N", 0.5, 0.8333, 0.4612], ["N", 0.5, 0.3333, 0.4612], ["N", 0.6667, 0.6667, 0.4612], ["N", 0.8333, 1.0, 0.4612], ["N", 0.6667, 0.1667, 0.4612], ["N", 0.8333, 0.5, 0.4612], ["N", 0.0, 0.8333, 0.4612], ["N", 1.0, 0.3333, 0.4612], ["Ga", 0.1667, 0.6667, 0.4206], ["Ga", 0.3333, 1.0, 0.4206], ["Ga", 0.1667, 0.1667, 0.4206], ["Ga", 0.3333, 0.5, 0.4206], ["Ga", 0.5, 0.8333, 0.4206], ["Ga", 0.5, 0.3333, 0.4206], ["Ga", 0.6667, 0.6667, 0.4206], ["Ga", 0.8333, 1.0, 0.4206], ["Ga", 0.6667, 0.1667, 0.4206], ["Ga", 0.8333, 0.5, 0.4206], ["Ga", 0.0, 0.8333, 0.4206], ["Ga", 1.0, 0.3333, 0.4206], ["N", 0.0, 0.5, 0.4073], ["N", 0.1667, 0.8333, 0.4073], ["N", 0.0, 0.0, 0.4073], ["N", 0.1667, 0.3333, 0.4073], ["N", 0.3333, 0.6667, 0.4073], ["N", 0.3333, 0.1667, 0.4073], ["N", 0.5, 0.5, 0.4073], ["N", 0.6667, 0.8333, 0.4073], ["N", 0.5, 0.0, 0.4073], ["N", 0.6667, 0.3333, 0.4073], ["N", 0.8333, 0.6667, 0.4073], ["N", 0.8333, 0.1667, 0.4073], ["Ga", 0.0, 0.5, 0.3667], ["Ga", 0.1667, 0.8333, 0.3667], ["Ga", 0.0, 0.0, 0.3667], ["Ga", 0.1667, 0.3333, 0.3667], ["Ga", 0.3333, 0.6667, 0.3667], ["Ga", 0.3333, 0.1667, 0.3667], ["Ga", 0.5, 0.5, 0.3667], ["Ga", 0.6667, 0.8333, 0.3667], ["Ga", 0.5, 0.0, 0.3667], ["Ga", 0.6667, 0.3333, 0.3667], ["Ga", 0.8333, 0.6667, 0.3667], ["Ga", 0.8333, 0.1667, 0.3667], ["N", 0.1667, 0.6667, 0.3534], ["N", 0.3333, 1.0, 0.3534], ["N", 0.1667, 0.1667, 0.3534], ["N", 0.3333, 0.5, 0.3534], ["N", 0.5, 0.8333, 0.3534], ["N", 0.5, 0.3333, 0.3534], ["N", 0.6667, 0.6667, 0.3534], ["N", 0.8333, 1.0, 0.3534], ["N", 0.6667, 0.1667, 0.3534], ["N", 0.8333, 0.5, 0.3534], ["N", 0.0, 0.8333, 0.3534], ["N", 1.0, 0.3333, 0.3534], ["H", 0.3333, 1.0, 0.3322], ["H", 0.1667, 0.1667, 0.3322], ["H", 0.3333, 0.5, 0.3322], ["H", 0.5, 0.8333, 0.3322], ["H", 0.6667, 0.6667, 0.3322], ["H", 0.6667, 0.1667, 0.3322], ["H", 0.8333, 0.5, 0.3322], ["H", 0.0, 0.8333, 0.3322], ["H", 1.0, 0.3333, 0.3322], ["Ga", 0.9935, 0.4903, 0.9995], ["Ga", 0.1652, 0.8303, 0.9986], ["Ga", 0.9919, 0.9948, 0.9989], ["Ga", 0.1628, 0.3357, 0.9994], ["Ga", 0.3382, 0.6618, 0.0014], ["Ga", 0.3314, 0.1655, 0.9991], ["Ga", 0.5012, 0.4988, 0.002], ["Ga", 0.6657, 0.8393, 0.0031], ["Ga", 0.4895, 0.9882, 0.999], ["Ga", 0.6622, 0.3282, 0.0027], ["Ga", 0.8344, 0.6685, 0.9977], ["Ga", 0.8269, 0.1608, 0.9993], ["N", 0.1649, 0.6594, 0.0114], ["N", 0.3265, 0.9975, 0.0129], ["N", 0.1622, 0.1656, 0.011], ["N", 0.333, 0.4953, 0.0143], ["N", 0.493, 0.8289, 0.0155], ["N", 0.4977, 0.3296, 0.0146], ["N", 0.6703, 0.6705, 0.0126], ["N", 0.834, 0.0033, 0.0148], ["N", 0.6576, 0.158, 0.0129], ["N", 0.8309, 0.5005, 0.0127], ["N", 1.0, 0.8312, 0.0126], ["N", 0.9933, 0.3283, 0.0137], ["Ga", 0.1664, 0.6658, 0.0531], ["Ga", 0.3324, 0.9998, 0.0533], ["Ga", 0.1658, 0.1665, 0.0527], ["Ga", 0.333, 0.4992, 0.0544], ["Ga", 0.4987, 0.8333, 0.0549], ["Ga", 0.4992, 0.3322, 0.0545], ["Ga", 0.6683, 0.6675, 0.0537], ["Ga", 0.8344, 0.0016, 0.0544], ["Ga", 0.6653, 0.1643, 0.0536], ["Ga", 0.8335, 0.5012, 0.0536], ["Ga", 0.0002, 0.8333, 0.0532], ["Ga", 0.999, 0.3325, 0.0538], ["N", 0.0, 0.5, 0.0672], ["N", 0.1667, 0.8333, 0.0672], ["N", 0.0, 0.0, 0.0672], ["N", 0.1667, 0.3333, 0.0672], ["N", 0.3333, 0.6667, 0.0672], ["N", 0.3333, 0.1667, 0.0672], ["N", 0.5, 0.5, 0.0672], ["N", 0.6667, 0.8333, 0.0672], ["N", 0.5, 0.0, 0.0672], ["N", 0.6667, 0.3333, 0.0672], ["N", 0.8333, 0.6667, 0.0672], ["N", 0.8333, 0.1667, 0.0672], ["Ga", 0.0, 0.5, 0.1078], ["Ga", 0.1667, 0.8333, 0.1078], ["Ga", 0.0, 0.0, 0.1078], ["Ga", 0.1667, 0.3333, 0.1078], ["Ga", 0.3333, 0.6667, 0.1078], ["Ga", 0.3333, 0.1667, 0.1078], ["Ga", 0.5, 0.5, 0.1078], ["Ga", 0.6667, 0.8333, 0.1078], ["Ga", 0.5, 0.0, 0.1078], ["Ga", 0.6667, 0.3333, 0.1078], ["Ga", 0.8333, 0.6667, 0.1078], ["Ga", 0.8333, 0.1667, 0.1078], ["N", 0.1667, 0.6667, 0.1211], ["N", 0.3333, 1.0, 0.1211], ["N", 0.1667, 0.1667, 0.1211], ["N", 0.3333, 0.5, 0.1211], ["N", 0.5, 0.8333, 0.1211], ["N", 0.5, 0.3333, 0.1211], ["N", 0.6667, 0.6667, 0.1211], ["N", 0.8333, 1.0, 0.1211], ["N", 0.6667, 0.1667, 0.1211], ["N", 0.8333, 0.5, 0.1211], ["N", 0.0, 0.8333, 0.1211], ["N", 1.0, 0.3333, 0.1211], ["Ga", 0.1667, 0.6667, 0.1617], ["Ga", 0.3333, 1.0, 0.1617], ["Ga", 0.1667, 0.1667, 0.1617], ["Ga", 0.3333, 0.5, 0.1617], ["Ga", 0.5, 0.8333, 0.1617], ["Ga", 0.5, 0.3333, 0.1617], ["Ga", 0.6667, 0.6667, 0.1617], ["Ga", 0.8333, 1.0, 0.1617], ["Ga", 0.6667, 0.1667, 0.1617], ["Ga", 0.8333, 0.5, 0.1617], ["Ga", 0.0, 0.8333, 0.1617], ["Ga", 1.0, 0.3333, 0.1617], ["N", 0.0, 0.5, 0.175], ["N", 0.1667, 0.8333, 0.175], ["N", 0.0, 0.0, 0.175], ["N", 0.1667, 0.3333, 0.175], ["N", 0.3333, 0.6667, 0.175], ["N", 0.3333, 0.1667, 0.175], ["N", 0.5, 0.5, 0.175], ["N", 0.6667, 0.8333, 0.175], ["N", 0.5, 0.0, 0.175], ["N", 0.6667, 0.3333, 0.175], ["N", 0.8333, 0.6667, 0.175], ["N", 0.8333, 0.1667, 0.175], ["Ga", 0.0, 0.5, 0.2156], ["Ga", 0.1667, 0.8333, 0.2156], ["Ga", 0.0, 0.0, 0.2156], ["Ga", 0.1667, 0.3333, 0.2156], ["Ga", 0.3333, 0.6667, 0.2156], ["Ga", 0.3333, 0.1667, 0.2156], ["Ga", 0.5, 0.5, 0.2156], ["Ga", 0.6667, 0.8333, 0.2156], ["Ga", 0.5, 0.0, 0.2156], ["Ga", 0.6667, 0.3333, 0.2156], ["Ga", 0.8333, 0.6667, 0.2156], ["Ga", 0.8333, 0.1667, 0.2156], ["N", 0.1667, 0.6667, 0.2289], ["N", 0.3333, 1.0, 0.2289], ["N", 0.1667, 0.1667, 0.2289], ["N", 0.3333, 0.5, 0.2289], ["N", 0.5, 0.8333, 0.2289], ["N", 0.5, 0.3333, 0.2289], ["N", 0.6667, 0.6667, 0.2289], ["N", 0.8333, 1.0, 0.2289], ["N", 0.6667, 0.1667, 0.2289], ["N", 0.8333, 0.5, 0.2289], ["N", 0.0, 0.8333, 0.2289], ["N", 1.0, 0.3333, 0.2289], ["H", 0.3333, 1.0, 0.25], ["H", 0.1667, 0.1667, 0.25], ["H", 0.3333, 0.5, 0.25], ["H", 0.5, 0.8333, 0.25], ["H", 0.6667, 0.6667, 0.25], ["H", 0.6667, 0.1667, 0.25], ["H", 0.8333, 0.5, 0.25], ["H", 0.0, 0.8333, 0.25], ["H", 1.0, 0.3333, 0.25], ["O", 0.6804, 0.3246, 0.6181], ["O", 0.9157, 0.257, 0.8289], ["O", 0.902, 0.8351, 0.7739], ["O", 0.8198, 0.1869, 0.9618], ["O", 0.869, 0.0224, 0.8012], ["Ge", 0.7162, 0.4513, 0.6437], ["O", 0.9254, 0.0381, 0.7313], ["O", 0.0133, 0.8445, 0.8158], ["O", 0.1431, 0.4955, 0.8112], ["O", 0.1934, 0.9642, 0.8608], ["O", 0.3196, 0.1191, 0.6569], ["Al", 0.0067, 0.6412, 0.9424], ["O", 0.8583, 0.5233, 0.6665], ["O", 0.4217, 0.5707, 0.8217], ["Ge", 0.8591, 0.8318, 0.9395], ["O", 0.2777, 0.3398, 0.6684], ["Ge", 0.6321, 0.681, 0.6349], ["Ge", 0.5549, 0.721, 0.7378], ["Ge", 0.7978, 0.3124, 0.9463], ["O", 0.6566, 0.3273, 0.9625], ["Ge", 0.2916, 0.7726, 0.6438], ["O", 0.4575, 0.1612, 0.8825], ["O", 0.484, 0.9731, 0.7591], ["O", 0.1909, 0.5655, 0.7519], ["O", 0.9432, 0.8948, 0.908], ["O", 0.2241, 0.9469, 0.7762], ["O", 0.3513, 0.2747, 0.6126], ["O", 0.6855, 0.4418, 0.8672], ["Ge", 0.5521, 0.7245, 0.8092], ["Ge", 0.8843, 0.872, 0.7389], ["O", 0.9254, 0.9265, 0.8544], ["O", 0.3083, 0.4571, 0.9149], ["Ge", 0.3675, 0.9363, 0.7866], ["Ge", 0.3135, 0.8317, 0.9379], ["O", 0.8622, 0.1103, 0.8892], ["O", 0.6635, 0.1409, 0.8566], ["Ge", 0.505, 0.3439, 0.9499], ["O", 0.3117, 0.7629, 0.7972], ["O", 0.0249, 0.647, 0.7811], ["Al", 0.0444, 0.4113, 0.843], ["O", 0.5229, 0.4933, 0.9649], ["O", 0.4866, 0.5413, 0.62], ["O", 0.2734, 0.8714, 0.7162], ["Ge", 0.2489, 0.5226, 0.9407], ["Ge", 0.7173, 0.1664, 0.6939], ["O", 0.9398, 0.476, 0.9603], ["O", 0.9646, 0.6645, 0.8574], ["O", 0.7553, 0.2791, 0.911], ["O", 0.5364, 0.8469, 0.7152], ["O", 0.8735, 0.6926, 0.958], ["Ge", 0.2658, 0.4617, 0.7445], ["Ge", 0.0253, 0.8416, 0.8529], ["Al", 0.9696, 0.0363, 0.8866], ["Ge", 0.5567, 0.7922, 0.9429], ["O", 0.908, 0.5849, 0.9121], ["Ge", 0.857, 0.524, 0.8795], ["O", 0.9914, 0.5393, 0.6181], ["O", 0.1782, 0.4351, 0.864], ["O", 0.4238, 0.86, 0.6673], ["Al", 0.9641, 0.2094, 0.7365], ["O", 0.6533, 0.9028, 0.969], ["O", 0.4189, 0.5645, 0.7248], ["Al", 0.1782, 0.2174, 0.6966], ["O", 0.4269, 0.9451, 0.9632], ["O", 0.5549, 0.3935, 0.9165], ["Al", 0.5698, 0.8504, 0.6764], ["O", 0.3928, 0.6538, 0.9622], ["O", 0.3335, 0.6871, 0.6196], ["O", 0.7001, 0.8408, 0.6183], ["Al", 0.0523, 0.8149, 0.7795], ["Ge", 0.7989, 0.2161, 0.8801], ["Ge", 0.333, 0.9854, 0.8812], ["O", 0.4696, 0.0467, 0.8133], ["O", 0.3591, 0.1941, 0.9612], ["Ge", 0.1603, 0.9339, 0.7073], ["O", 0.5926, 0.8777, 0.8274], ["Ge", 0.0066, 0.5222, 0.6533], ["O", 0.8478, 0.2376, 0.7174], ["O", 0.5529, 0.1093, 0.7087], ["O", 0.1471, 0.7926, 0.9601], ["Ge", 0.4493, 0.9492, 0.724], ["O", 0.1471, 0.3167, 0.723], ["O", 0.7558, 0.6157, 0.6247], ["O", 0.8379, 0.1744, 0.6203], ["O", 0.9145, 0.4021, 0.8687], ["O", 0.0178, 0.8344, 0.7301], ["O", 0.5515, 0.7548, 0.7727], ["O", 0.6783, 0.7504, 0.9293], ["O", 0.7094, 0.724, 0.8161], ["Ge", 0.8677, 0.8742, 0.8113], ["O", 0.6061, 0.7197, 0.6685], ["Ge", 0.685, 0.135, 0.6372], ["O", 0.2151, 0.8656, 0.6244], ["Ge", 0.9876, 0.2016, 0.8033], ["O", 0.4557, 0.8201, 0.919], ["O", 0.5302, 0.0242, 0.6205], ["Ge", 0.519, 0.3394, 0.8823], ["O", 0.1803, 0.6339, 0.9311], ["O", 0.1387, 0.178, 0.89], ["O", 0.3168, 0.4168, 0.774], ["O", 0.9879, 0.2645, 0.7704], ["O", 0.0608, 0.0059, 0.6211], ["Al", 0.2747, 0.4283, 0.8082], ["Ge", 0.2454, 0.3537, 0.884], ["O", 0.9411, 0.9699, 0.9626], ["Ge", 0.5378, 0.9891, 0.8399], ["O", 0.1562, 0.6645, 0.6662], ["Ge", 0.1596, 0.6144, 0.7846], ["O", 0.0871, 0.8826, 0.6739], ["O", 0.1547, 0.2546, 0.8165], ["O", 0.1484, 0.3964, 0.9645], ["O", 0.7001, 0.0297, 0.6702], ["O", 0.0135, 0.3774, 0.6662], ["O", 0.7175, 0.7472, 0.7275], ["O", 0.2261, 0.1098, 0.713], ["O", 0.4003, 0.3796, 0.8677], ["O", 0.5573, 0.4044, 0.6607], ["Ge", 0.0861, 0.284, 0.6515], ["O", 0.262, 0.9128, 0.9129], ["Ge", 0.1644, 0.9781, 0.6436], ["Ge", 0.3882, 0.299, 0.6474], ["O", 0.1352, 0.3374, 0.6188], ["O", 0.4052, 0.8974, 0.8641], ["O", 0.705, 0.2533, 0.6644], ["O", 0.032, 0.1434, 0.6739]]}, "definitions": "The barrier for holes is the channel's valence edge less the insulator's, and that for electrons is the insulator's conduction edge less the channel's. By our own rule, the glass's valence edge passes over one filled level for every 20 anions, which in oxides usually puts it 0.2 to 0.7 eV under the highest, and with nitrogen can put it further. Its conduction edge passes over up to as many empty levels that are spread over fewer than ten atoms.", "run_times": ["r²SCAN and HSE06 on the channel's crystal (4 atoms): 11 s on 16 vCPUs (Intel Xeon).", "melt, quench and vibrations of the glass with PET-MAD, 6 runs (116 atoms): 2,200 to 2,791 s each on 4 vCPUs (AMD EPYC).", "r²SCAN relaxation of the glass in the DFT code, 6 runs (116 atoms): 243 to 450 s each on 16 vCPUs (Intel Xeon).", "levels of the glass in the DFT code, once with HSE06 and twice with dielectric-dependent PBE0, 6 runs (116 atoms): 543 to 1,738 s each on 16 vCPUs (Intel Xeon).", "melt and quench of the insulator on the channel with PET-MAD, 10 runs (293 atoms): 981 to 2,770 s each on 16 vCPUs (AMD EPYC, Intel Xeon).", "r²SCAN relaxation of the stack in the DFT code, 10 runs (383 atoms): 373 to 1,180 s each on 16 vCPUs (Intel Xeon)."]}